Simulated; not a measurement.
{"formula": "BaZrO3", "space_group": "Pm-3m", "property": "self-trapping of a carrier as a small polaron", "of": {"carrier": "electron"}, "method": {"name": "r²SCAN supercell at one k-point, searched from several distortions in PBEsol, with the carrier's self-interaction avoided by taking its energy from an orbital of the distorted, neutral cell and its forces from a run with a twentieth of it", "program": "VASP 6.6.1, with our DFT code for the permittivities", "known_error": "In 34 cases in oxides and halides, of which only three were free holes, it agreed with measurement on whether a carrier traps itself."}, "notes": ["A starting distortion around a single atom was calculated for Zr, and for no other element.", "The remaining notes are on the crystal's structure and ground state.", "The gap in r²SCAN is typically 20 to 30% too narrow, by our tests."], "structure": {"cell": {"a": 4.205}, "sites": [["Ba", "1a", 0, 0, 0], ["Zr", "1b", 0.5, 0.5, 0.5], ["O", "3c", 0, 0.5, 0.5]], "relaxed_in": "r²SCAN", "starting_structure": "a measured one from the Crystallography Open Database"}, "values": {"trapping_energy_eV": 0.0}, "ground_state": {"method": "r²SCAN", "program": "our DFT code", "energy_above_hull_meV_per_atom": 0, "magnetic_order": "none"}, "notes_on_the_results": {"notes": ["The supercell has 60 atoms, and its images lie 10.3 Å apart. In that cell, at one mean-value k-point, away from Γ, VASP relaxed two starting distortions with PBEsol, in which none bound the electron, and then the likeliest of them with r²SCAN. In r²SCAN, at that k-point, the undistorted cell's lowest empty orbital is 88% on Zr and 8% on Ba, counting only what lies within spheres about the atoms, which would miss much of it if it is s-like.", "No self-trapped electron was found. From the likeliest starting structure it spread too far to count as localised in both functionals, even when the forces that it exerts on the atoms were artificially increased. So the trapping energy is given as 0. A large polaron, wider than the cell, isn't ruled out."]}, "run_times": {"this_property": ["Our DFT code, r²SCAN single point (5 atoms, 128 k-points): 2 s on 4 vCPUs (AMD EPYC).", "Our DFT code, r²SCAN DFPT Γ-point phonons, permittivity and Born charges with their ground state (5 atoms, 128 k-points, 128-point k-mesh for the density and further k-points of its own for the field's response): 17 s on 4 vCPUs (AMD EPYC).", "pydefect, finite-size charge corrections, 2 runs: 2 s each on 4 vCPUs (AMD EPYC)."]}}